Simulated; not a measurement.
{"formula": "BaMnS2", "space_group": "Pnma", "property": "Bader charges", "method": {"name": "r²SCAN+rVV10, with Bader's analysis of the density", "program": "our DFT code", "known_error": "In our tests on over 100 crystals, our DFT code's and VASP's mean charges of an element differed by 0.01 e in the median, and by about 0.3 e at most, in perchlorates, where our DFT code's match a calculation with all the electrons."}, "notes": ["A Bader charge is not an oxidation state: in a salt it's usually smaller, and in an alloy it also counts how the atoms share the space.", "Our own script averages the atoms' charges, and gives any maximum of the density on a bond between two like atoms of a non-metal or metalloid to those atoms.", "The remaining notes are on the crystal's structure and ground state.", "Without a U, the gap in r²SCAN+rVV10 of a compound with moments on an open d shell can be several times too narrow.", "r²SCAN+rVV10 can choose the wrong magnetic order, or give one to a crystal that really has none."], "structure": {"cell": {"a": 6.96, "b": 4.102, "c": 13.968}, "sites": [["Ba", "4c", 0.2487, 0.25, 0.1261], ["Mn", "4c", 0.2506, 0.25, 0.8626], ["S", "4c", 0.001, 0.25, 0.7497], ["S", "4c", 0.2502, 0.25, 0.451]], "relaxed_in": "r²SCAN+rVV10", "starting_structure": "a calculated one from the Materials Project"}, "values": {"mean_charges_e": {"Ba": 1.49, "Mn": 1.15, "S": -1.32}, "mean_basin_volumes_Å3": {"Ba": 26.1, "Mn": 13.4, "S": 30.1}}, "ground_state": {"method": "r²SCAN+rVV10", "program": "our DFT code", "energy_above_hull_meV_per_atom": 0, "magnetic_order": "antiferromagnetic"}, "notes_on_the_results": {"notes": ["The remaining notes are on the crystal's structure and ground state.", "The crystal's structure is within 0.1 Å of space group Cmcm."]}, "run_times": {"this_property": ["Our DFT code, r²SCAN+rVV10 single point with Bader charges (32 atoms, 48 k-points, spin-polarised): 75 s on 16 vCPUs (AMD EPYC)."]}}